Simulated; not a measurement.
{"formula": "BiGaGeO5", "space_group": "C2/c", "property": "elastic stiffness", "method": {"name": "r²SCAN, from the stresses under small strains with the atoms relaxed, at 0 K", "program": "dft", "known_error": "In our tests of r²SCAN on semiconductors and insulators without moments, the bulk modulus was typically 6% from the measured one (167 crystals), and the shear modulus 4%, mostly too high (57)."}, "notes": ["The values leave out spin–orbit coupling.", "The remaining notes are on the crystal's structure and ground state.", "With spin–orbit coupling a gap in r²SCAN is usually too narrow, so it needn't be nearer the real one than the gap without."], "caution": "Some of these results are doubtful; see the notes after them.", "structure": {"cell": {"a": 6.681, "b": 9.073, "c": 6.985, "beta": 112.54}, "sites": [["Bi", "4e", 0, 0.3136, 0.25], ["Ga", "4a", 0, 0, 0], ["Ge", "4e", 0, 0.6758, 0.25], ["O", "4e", 0, 0.076, 0.25], ["O", "8f", 0.1097, 0.2107, 0.6069], ["O", "8f", 0.192, 0.4332, 0.9364]], "relaxed_in": "r²SCAN", "starting_structure": "a calculated one from the Alexandria database"}, "values": {"bulk_modulus_GPa": null, "shear_modulus_GPa": null, "young_modulus_GPa": null, "poisson_ratio": null, "elastically_stable": null, "elastic_constants_GPa": null, "density_g_per_cm3": 7.33}, "ground_state": {"method": "r²SCAN", "program": "dft", "energy_above_hull_meV_per_atom": 39, "magnetic_order": "none"}, "notes_on_the_results": {"notes": ["Two cells with opposite strains lie on average 0.17 meV per atom lower than they would if their stress were linear in the strain, so the stresses give no reliable elastic constants. That happens where the structure is a shallow saddle at 0 K, so that a small strain of either sign tips its atoms off their places.", "A linear fit to the stresses all the same gives, in GPa, C₁₁ = 228, C₁₂ = 86.2, C₁₃ = 74.9, C₂₂ = 241, C₂₃ = 93.7, C₃₃ = 239, C₄₄ = −55.4, C₅₅ = 66.5, C₆₆ = 14.2, C₁₅ = 40.0, C₂₅ = 17.0, C₃₅ = 3.5, C₄₆ = 82.6 (atoms relaxed under strains of about 1%, x along a and y in the plane of a and b). By those the crystal would be mechanically unstable, but such a fit can't show that it is. These numbers may be far off, and don't count as results.", "The remaining notes are on the crystal's structure and ground state.", "Without spin–orbit coupling, a wide gap in r²SCAN of an oxide of Bi is typically within about 10% of the measured edge of absorption."]}, "run_times": {"this_property": ["r²SCAN relaxation in a fixed cell for the elastic constants, 9 runs (16 atoms, 100 k-points): from 7 s to 38 s (both of those: 5 steps) on 16 vCPUs, summing to 2.6 min."]}}